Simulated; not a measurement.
{"formula": "C6H5Cl3Se", "space_group": "P-1", "property": "relaxed structure and formation energy", "method": {"name": "r²SCAN+rVV10", "program": "dft", "known_error": "On molecular and organic crystals with hydrogen in our tests, none with a Hubbard U, it put 14 formation energies 0.1 eV per atom below their measured enthalpies, and made volumes 5% too small, on average. Its competing phases and elements may have used any of our builds. Put on one zero, their energies agreed within 0.13 meV per atom in nine of ten, but about one magnetic run in fifty ended in another state."}, "notes": ["The hull is built from a list of measured and predicted phases of these elements, in the same method. Most of those were relaxed by a learned potential and then loosely by DFT, which in a few left the potential's cell as it was.", "The formation energy leaves out zero-point energy, which matters with so much hydrogen.", "An organic compound can lie far above the hull and still keep, since its bonds change only over high barriers.", "The groups are judged by their atoms' distances, and leave out bonds to metals.", "A label such as C1 counts that element's sites, in the structure's order.", "Our list of phases has no other structure of this formula, so none was compared.", "The gap in r²SCAN+rVV10 is typically 20 to 30% too narrow, by our tests."], "structure": {"cell": {"a": 7.062, "b": 8.495, "c": 13.65, "alpha": 99.02, "beta": 92.88, "gamma": 90.56}, "sites": [["C", "2i", 0.1424, 0.2941, 0.2966], ["C", "2i", 0.1412, 0.2957, 0.3985], ["C", "2i", 0.1464, 0.1503, 0.2322], ["C", "2i", 0.1508, 0.0102, 0.2722], ["C", "2i", 0.1524, 0.0089, 0.3739], ["C", "2i", 0.1473, 0.1536, 0.437], ["C", "2i", 0.3488, 0.895, 0.7001], ["C", "2i", 0.3479, 0.5699, 0.6242], ["C", "2i", 0.3461, 0.6236, 0.7255], ["C", "2i", 0.3452, 0.7843, 0.7649], ["C", "2i", 0.3522, 0.6824, 0.5606], ["C", "2i", 0.3542, 0.8442, 0.5985], ["H", "2i", 0.1387, 0.4047, 0.2666], ["H", "2i", 0.1344, 0.4084, 0.4478], ["H", "2i", 0.1456, 0.1493, 0.1528], ["H", "2i", 0.1571, 0.8984, 0.4037], ["H", "2i", 0.1479, 0.1549, 0.5166], ["H", "2i", 0.3487, 0.021, 0.7296], ["H", "2i", 0.3469, 0.444, 0.5949], ["H", "2i", 0.3422, 0.824, 0.8441], ["H", "2i", 0.3542, 0.643, 0.4811], ["H", "2i", 0.3609, 0.9316, 0.5487], ["Se", "2i", 0.1545, 0.8081, 0.1814], ["Se", "2i", 0.349, 0.4696, 0.8178], ["Cl", "2i", 0.0988, 0.133, 0.9154], ["Cl", "2i", 0.0786, 0.3128, 0.7011], ["Cl", "2i", 0.1275, 0.5913, 0.913], ["Cl", "2i", 0.3743, 0.8921, 0.0857], ["Cl", "2i", 0.4201, 0.7166, 0.3002], ["Cl", "2i", 0.3967, 0.411, 0.0923]], "relaxed_in": "r²SCAN+rVV10", "before_relaxation": {"source": "a measured one from the Crystallography Open Database", "space_group": "P-1", "cell": {"a": 7.186, "b": 8.489, "c": 13.772, "alpha": 98.96, "beta": 92.7, "gamma": 90.73}, "sites": [["C", "2i", 0.138, 0.2905, 0.2977], ["C", "2i", 0.142, 0.293, 0.3979], ["C", "2i", 0.144, 0.1444, 0.2327], ["C", "2i", 0.146, 0.0118, 0.2722], ["C", "2i", 0.148, 0.003, 0.3726], ["C", "2i", 0.15, 0.152, 0.4351], ["C", "2i", 0.35, 0.8946, 0.7002], ["C", "2i", 0.354, 0.5728, 0.6272], ["C", "2i", 0.356, 0.626, 0.7253], ["C", "2i", 0.356, 0.783, 0.7632], ["C", "2i", 0.359, 0.6828, 0.5619], ["C", "2i", 0.36, 0.845, 0.6012], ["H", "2i", 0.1318, 0.3869, 0.2721], ["H", "2i", 0.1384, 0.3906, 0.4407], ["H", "2i", 0.1467, 0.1416, 0.1642], ["H", "2i", 0.1491, 0.9055, 0.3969], ["H", "2i", 0.1559, 0.1545, 0.5036], ["H", "2i", 0.3404, 0.0036, 0.7251], ["H", "2i", 0.3492, 0.4628, 0.6034], ["H", "2i", 0.3591, 0.8151, 0.8317], ["H", "2i", 0.362, 0.649, 0.4937], ["H", "2i", 0.3668, 0.9211, 0.5588], ["Se", "2i", 0.1485, 0.808, 0.1822], ["Se", "2i", 0.3543, 0.4715, 0.8174], ["Cl", "2i", 0.0914, 0.1316, 0.9156], ["Cl", "2i", 0.0915, 0.3096, 0.7032], ["Cl", "2i", 0.1389, 0.5859, 0.9108], ["Cl", "2i", 0.3645, 0.888, 0.0896], ["Cl", "2i", 0.4062, 0.71, 0.2981], ["Cl", "2i", 0.4071, 0.4042, 0.0917]]}}, "values": {"formation_energy_eV_per_atom": -0.116, "energy_above_hull_meV_per_atom": 180, "cohesive_energy_eV_per_atom": 4.42, "band_gap_eV": 2.35, "gap_is_direct": true, "least_direct_gap_eV": 2.35, "density_g_per_cm3": 2.16, "volume_Å3_per_atom": 13.46, "magnetic_order": "none", "covalent_groups_of_non_metals_per_formula_unit": {"C6H5Cl2Se": 1}, "dimensions_of_bonding": 1, "is_polar": false, "nearest_neighbours_Å": {"C–H": 1.08, "C–C": 1.39, "C–Se": 1.95, "Se–Cl": 2.24}, "neighbours": {"C1, C2, C3, C5, C6, C7, C8, C10, C11 and C12": "1 H at 1.08 Å and 2 C at 1.39 Å (C–C–C 118 to 120°)", "C4 and C9": "2 C at 1.39 Å (122° apart) and 1 Se at 1.95 Å", "H1, H2, H3, H4, H5, H6, H7, H8, H9 and H10": "1 C at 1.08 Å", "Se1 and Se2": "1 C at 1.95 Å and 4 Cl (2 at 2.24 to 2.28 and 2 at 2.62 to 2.70 Å)", "Cl1, Cl3, Cl4 and Cl6": "1 Se at 2.24 to 2.28 Å", "Cl2 and Cl5": "2 Se at 2.62 to 2.70 Å (106 to 107° apart)"}, "lowest_mixture_of_other_formulas": [{"formula": "HCl", "space_group": "Cmc2_1", "share_of_atoms": 0.4, "formation_energy_eV_per_atom": -0.632, "structure_is_from": "the Materials Project"}, {"formula": "C", "share_of_atoms": 0.367}, {"formula": "CH4", "space_group": "I-43m", "share_of_atoms": 0.167, "formation_energy_eV_per_atom": -0.258, "structure_is_from": "the Materials Project"}, {"formula": "Se", "share_of_atoms": 0.067}], "energy_above_that_mixture_meV_per_atom": 180}, "measured": ["Measured at 203 K: a = 7.186 Å, b = 8.489 Å, c = 13.772 Å, α = 98.96°, β = 92.70° and γ = 90.73° (Barnes et al., Dalton Transactions, 2005; COD 7008552). The relaxed volume is 2.5% smaller. In the measured cell, the relaxed fractional coordinates put every atom but H within 0.12 Å of its measured place, and every H within 0.22 Å. A measured place of H is often rough, above all where it was found with X-rays, which hardly see H and put it too near the atom that it is bonded to. One C atom's 2 nearest C in the measured crystal lie at a mean of 1.35 Å, and in the relaxed one the same atoms lie at a mean of 1.39 Å. Either the calculation or the measurement may be at fault, since published coordinates are often much less sure than the cell.", "Measured: volume 13.81 Å³/atom (203 K, diffraction)."], "notes_on_the_results": {"notes": ["DFT reaches this structure both by itself and after a learned potential has taken the relaxation's first steps. No distortion of lower symmetry was looked for, except any that an order of spins or orbitals brings, so the crystal may be unstable against one.", "Through its 4 Cl, each Se shares corners with 2 Se (Se–Cl–Se 106 to 107°). That count leaves out C.", "The strongest bonds, judged by their lengths, form chains, and the shortest contact between those is H–H at 2.37 Å. Between atoms other than H it is Cl–Cl at 3.50 Å.", "The formation energy is relative to graphite, H₂ molecules, trigonal Se and Cl₂ molecules.", "The relaxed crystal is itself among the listed phases, and the Materials Project or the COD lists a sample in its space group.", "No moments survive from a start with parallel spins.", "The band gap is direct, at the zone-boundary point k = (0, 0, 0.5). The valence bands are as high at Γ, to within 0.01 eV. Here k is in the reciprocal axes of the conventional cell."]}, "run_times": {"relaxation_and_ground_state": ["The learned potential PET-MAD, first guess at the structure, which DFT may not use (60 atoms): 23 s on 4 vCPUs (Intel Xeon).", "r²SCAN+rVV10 single point, 2 runs (60 atoms, 12 k-points, spin-polarised): 19 to 21 s each on 16 vCPUs (AMD EPYC).", "r²SCAN+rVV10 relaxation, 3 runs (60 atoms): from 28 s (8 k-points, 10 steps) to 40 s (12 k-points, 11 steps) on 16 vCPUs (AMD EPYC), summing to 1.7 min.", "r²SCAN+rVV10 single point with band energies, 2 runs (60 atoms, 18 k-points): 16 s (bands at 15 k-points) and 39 s (bands at 64 k-points) on 16 vCPUs (AMD EPYC).", "Together these used 54 vCPU-minutes."]}}